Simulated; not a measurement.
{"formula": "Hf3Ga5", "space_group": "Cmcm", "property": "optical response and colour of a metal", "method": {"name": "r²SCAN", "program": "dft", "known_error": "In our tests on 21 metals, its reflectance near 633 nm missed the measured one by 4 percentage points in the median, but by 19 to 28 in copper, TiN and AuAl₂, and in an earlier test by 38 in VN."}, "notes": ["The spectrum is that of independent particles, without local fields or spin–orbit coupling. The free electrons' damping isn't calculated, but taken as 0.1 eV. The transitions between bands are smeared by 0.1 eV, and their lifetimes, which would smooth peaks and dips, are left out.", "A reflectance is a flat surface's at normal incidence, and the colour is that of its mirror reflection in daylight. They and ε are means over polarisations. The film is free-standing and has that mean ε, and the sunlight is AM1.5G. The sphere is far smaller than the wavelength, and a value for a range is a mean over photon energy.", "The lowest plasmon is taken as the first energy at which ε₁ rises through zero with an ε₂ under 2, or under 5 if that zero is sharp. The strongest peak of energy loss can lie far higher. Over 8 eV ε₁ often grazes zero, so the plasmon can be many eV wide, and another zero could have counted. Its energy hasn't been tested against measurement."], "structure": {"cell": {"a": 8.742, "b": 7.011, "c": 8.984}, "sites": [["Hf", "4c", 0, 0.1392, 0.25], ["Hf", "8e", 0.2955, 0, 0], ["Ga", "4c", 0, 0.5208, 0.25], ["Ga", "8f", 0, 0.182, 0.5504], ["Ga", "8g", 0.2092, 0.79, 0.25]], "relaxed_in": "r²SCAN", "starting_structure": "a calculated one, made by putting other elements into a structure from the Materials Project or the Crystallography Open Database and relaxing it with the learned potential PET-OMat"}, "values": {"unscreened_plasma_energy_of_free_electrons_eV": 3.36, "least_unscreened_plasma_energy_over_polarisations_eV": 3.2, "polarisation_of_plasmon_and_onset": "along c", "lowest_plasmon_eV": 15.77, "interband_onset_eV": null, "reflectance_percent": {"450 nm": 52, "550 nm": 50, "633 nm": 51, "650 nm": 52}, "permittivity_at_633_nm": {"ε1": 6.4, "ε2": 22}, "interband_ε2": {"0.5 eV": 48, "0.75 eV": 36, "1 eV": 30, "1.25 eV": 28, "1.5 eV": 25, "2 eV": 21, "3 eV": 20, "5 eV": 13}, "colour_CIELAB": {"L*": 76, "a*": 1, "b*": -1, "C*": 1}, "sunlight_absorbed_by_an_opaque_piece_percent": 45, "daylight_through_a_10_nm_film_percent": 21, "width_of_hyperbolic_range_eV": 0.0, "absorption_of_a_small_sphere_in_water_um2_per_um3": {"400 to 700 nm": 11, "700 to 1350 nm": 4.7}, "mean_interband_ε2_from_800_to_2500_nm": 32}, "ground_state": {"method": "r²SCAN", "program": "dft", "energy_above_hull_meV_per_atom": 16, "magnetic_order": "none"}, "notes_on_the_results": {"notes": ["The free electrons' plasma energy is 3.36 eV (3.3 along a, 3.2 along b and 3.6 along c). The plasmon is given for light polarised along c, where the crystal conducts best. That polarisation's ε₁ first rises through zero at 0.74 eV, but with an ε₂ of 34 that is too damped to count as a plasmon. The lowest zero that is sharp, or has little loss, is the plasmon at 15.77 eV.", "For light polarised along c, the ε₂ of the transitions between bands is already over 1 at 0.3 eV, the lowest energy that is looked at, so no onset is given. A clear window, in which it stays under 1 just above the plasmon, is looked for only where the plasmon lies under 5 eV.", "At 633 nm, depending on the polarisation, it reflects 51% along a, 53% along b and 50% along c, a contrast of 3 points.", "The absorption of a small sphere of it in water has no strong, clear peak between 0.5 and 5 eV, but rises to 41 μm² per μm³ by 5 eV. The sphere's plasmon needs ε₁ near −3.5 and a small ε₂.", "From 3.16 eV to 3.59 eV, ε₁ is negative for one polarisation and positive for another, and that is the widest of several such stretches. But to count as hyperbolic it has to be larger in size than ε₂ in both, and no such range is 0.05 eV wide. Within that stretch it comes nearest at 3.50 eV, where ε is −0.54 + 16i along a, 0.66 + 18i along b and −0.29 + 18i along c."]}, "run_times": {"this_property": ["r²SCAN single point with independent-particle optics (16 atoms, 216 k-points, 256 bands, k·p interpolation between the k-points): 7.2 min on 4 vCPUs (Intel Xeon)."]}}